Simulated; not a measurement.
{"formula": "La2PtO4", "space_group": "Cmce", "property": "Seebeck coefficient against doping and temperature", "of": {"carriers": "electrons"}, "method": {"name": "Boltzmann equation at a constant relaxation time, on HSE06's bands with spin–orbit coupling, as our own script fitted them to its levels and r²SCAN's", "program": "The DFT code and BoltzTraP2 26.3.1", "known_error": "In our tests on 16 doped crystals with gaps under 1 eV in r²SCAN, it missed 66 measured coefficients by 20 μV/K in the median, and nine in ten by under 70."}, "notes": ["BoltzTraP2 interpolated the bands from 301 k-points that symmetry leaves distinct, and misses further points near the edges by about 1 meV.", "Each mass is that of one parabolic band with as many electrons and the same conductivity or Seebeck coefficient.", "While one sign of carrier conducts, the coefficient depends on how the relaxation time changes with energy, and not on its length. The second set of values has scattering in proportion to the density of states, which in doped crystals missed measurements by more, nearly always falling short, and sometimes had the wrong sign.", "The highest power factor is sought among the dopings of 10¹⁷ to 10²¹ per cm³ that give the coefficient the carriers' own sign, and leave the Fermi level within 0.5 eV of the gap.", "Doping only moves the Fermi level in the static crystal's bands, which is crude at 10²¹ per cm³. Phonon drag and polarons are left out, and whether the crystal can be so doped or so heated isn't calculated.", "The remaining notes are on the crystal's structure and ground state.", "With spin–orbit coupling a gap in r²SCAN is usually too narrow, so it needn't be nearer the real one than the gap without."], "caution": "Some of these results are doubtful; see the notes after them.", "structure": {"cell": {"a": 13.118, "b": 5.709, "c": 5.706}, "sites": [["La", "8d", 0.3454, 0, 0], ["Pt", "4a", 0, 0, 0], ["O", "8e", 0.25, 0.2427, 0.25], ["O", "8f", 0, 0.1941, 0.6941]], "relaxed_in": "r²SCAN", "starting_structure": "a calculated one from the Alexandria database"}, "values": {"net_doping_per_cm3": [1e+18, 1e+19, 1e+20, 1e+21], "seebeck_coefficient_microvolt_per_K": {"300 K": [-567, -369, -171, -27], "600 K": [-627, -428, -230, -54], "900 K": [-662, -463, -265, -79]}, "seebeck_coefficient_with_scattering_by_density_of_states_microvolt_per_K": {"300 K": [-564, -366, -169, -24], "600 K": [-624, -425, -227, -47], "900 K": [-656, -458, -259, -66]}, "seebeck_coefficient_by_axis_microvolt_per_K": {"a": {"300 K": [-465, -266, -64, -36], "600 K": [-528, -330, -134, -72], "900 K": [-582, -386, -196, -132]}, "b": {"300 K": [-567, -369, -171, -27], "600 K": [-626, -428, -230, -54], "900 K": [-661, -463, -265, -79]}, "c": {"300 K": [-568, -369, -172, -27], "600 K": [-627, -429, -231, -54], "900 K": [-662, -464, -266, -79]}}, "conductivity_over_relaxation_time_1e18_per_ohm_m_s": {"300 K": [0.032, 0.32, 3.2, 31], "600 K": [0.031, 0.31, 3.1, 30], "900 K": [0.031, 0.31, 3.1, 30]}, "conductivity_over_relaxation_time_by_axis_1e18_per_ohm_m_s": {"a": {"300 K": [4.7e-05, 0.00044, 0.0026, 0.0055], "600 K": [2.1e-05, 0.0002, 0.0015, 0.0057], "900 K": [1.3e-05, 0.00013, 0.0011, 0.0066]}, "b": {"300 K": [0.048, 0.48, 4.8, 46], "600 K": [0.047, 0.47, 4.7, 46], "900 K": [0.047, 0.47, 4.7, 45]}, "c": {"300 K": [0.047, 0.47, 4.7, 46], "600 K": [0.047, 0.47, 4.7, 46], "900 K": [0.046, 0.46, 4.6, 45]}}, "undoped_seebeck_coefficient_microvolt_per_K": {"900 K": -509}, "undoped_seebeck_coefficient_with_scattering_by_density_of_states_microvolt_per_K": {"900 K": -952}, "undoped_seebeck_coefficient_by_axis_microvolt_per_K": {"a": {"900 K": 1076}, "b": {"900 K": -514}, "c": {"900 K": -511}}, "undoped_conductivity_over_relaxation_time_1e18_per_ohm_m_s": {"900 K": 0.00026}, "undoped_conductivity_over_relaxation_time_by_axis_1e18_per_ohm_m_s": {"a": {"900 K": 1.9e-06}, "b": {"900 K": 0.0004}, "c": {"900 K": 0.0004}}, "undoped_carriers_of_each_sign_per_cm3": {"900 K": 6400000000000000.0}, "fermi_level_above_the_conduction_band_bottom_eV": {"300 K": [-0.12, -0.06, 0.02, 0.26], "600 K": [-0.27, -0.15, -0.02, 0.26], "900 K": [-0.44, -0.26, -0.07, 0.25]}, "conductivity_mass_in_electron_masses": {"300 K": [0.89, 0.89, 0.89, 0.92], "600 K": [0.9, 0.9, 0.9, 0.93], "900 K": [0.91, 0.91, 0.91, 0.94]}, "seebeck_mass_in_electron_masses": {"300 K": [1.8, 1.8, 1.6, 0.91], "600 K": [1.4, 1.4, 1.3, 0.92], "900 K": [1.2, 1.2, 1.2, 0.92]}, "highest_power_factor_over_relaxation_time_1e10_W_per_m_K2_s": {"300 K": 9.3, "600 K": 18, "900 K": 27}, "doping_at_that_power_factor_per_cm3": {"300 K": 1e+20, "600 K": 2e+20, "900 K": 3e+20}, "seebeck_coefficient_at_that_power_factor_microvolt_per_K": {"300 K": -168, "600 K": -168, "900 K": -167}, "gap_of_these_bands_eV": 1.76}, "ground_state": {"method": "r²SCAN", "program": "dft", "energy_above_hull_meV_per_atom": 36, "magnetic_order": "none"}, "notes_on_the_results": {"notes": ["The bands are r²SCAN's, corrected by a fit to HSE06's own levels at 38 k-points. Near the edges the fit misses a point that is left out of it by about 3 meV, on average.", "The bands have a gap of 1.76 eV, against a gap of 0.73 eV in r²SCAN with spin–orbit coupling. HSE06 places f bands only roughly, so these results would be unreliable if the narrow f bands of La lay near a band edge, which this calculation doesn't tell.", "Within 0.3 eV of their bottom, the conduction bands have minima at the zone-boundary point k = (1, 0, 0) (one valley). Here k is in the reciprocal axes of the conventional cell. Valleys with a barrier of under 15 meV between them count as one.", "The undoped values hang on the gap, and the coefficient above all on the assumption that electrons and holes have the same relaxation time. At 900 K they hold only for a perfect crystal, since a real one's defects can outnumber so few carriers. At 900 K the coefficient can be tens of μV/K off, since the sums count no state over 18 kT from the Fermi level. At 300 and 600 K the gap is too wide for the sums to give them.", "The values without an axis are for grains of all orientations side by side. It can conduct under 5% as well along a as it does at best, so the coefficient there is of little use.", "The remaining notes are on the crystal's structure and ground state.", "Learned potentials relaxed some other structures of this formula and put them higher, and DFT didn't calculate them, so one may still be lower.", "In our tests on compounds of Rh, Ir, Pd, Pt or Au with oxygen or a halogen, so narrow a gap in r²SCAN was typically 45 to 65% narrower than HSE06's, which may itself be too wide."]}, "run_times": {"this_property": ["r²SCAN+SOC single point with band energies, 7 runs (14 atoms, 96 k-points): from 15 s (bands at 8 k-points) to 38 s (bands at 84 k-points) on 16 vCPUs (AMD EPYC), summing to 3.6 min.", "Gaussian-process model of a hybrid's correction to the bands, 3 runs: 1 to 2 s each on 4 vCPUs, summing to 4 s.", "HSE06+SOC single point with band energies, 2 runs (14 atoms, 3×3×3 k-mesh, light settings): 86 s (bands at 12 k-points) and 1.9 min (bands at 18 k-points) on 16 vCPUs (AMD EPYC).", "BoltzTraP2, band interpolation and Boltzmann transport (14 atoms, 7 bands, 301 irreducible k-points): 4 s on 4 vCPUs (Intel Xeon).", "BoltzTraP2, band interpolation and search for valleys (14 atoms, 7 bands, 301 irreducible k-points): 3 s on 4 vCPUs (Intel Xeon).", "Together these used 1.9 vCPU-hours."]}}